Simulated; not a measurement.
{"title": "HF breaking the last Si–O back bond of (*O)SiF₃, with H₂O as the proton's relay, on α-quartz SiO₂(10-10) with 7.6 vicinal silanols per nm² (after 2 HF)", "sort": "cleavage of the last back bond", "process": "chemical etching, by neutral molecules or atoms in a vacuum, with no ions, light or solvent", "equation": "(*O)SiF₃ + HF(g) + H₂O(g) → *OH + H₂O(g) + SiF₄(g)", "notation": "A star marks an atom that is bound to the rest of the solid, a dot a dangling bond, and (g) one molecule or atom in the gas.", "surface": "α-quartz SiO₂(10-10) with 7.6 vicinal silanols per nm². On the reacting Si atom, F took the place of OH. The surface had already been through (*O)₃SiF + HF(g) → (*O)₂SiF₂ + *OH. Then came (*O)₂SiF₂ + HF(g) → (*O)SiF₃ + *OH. Each earlier step gave the lowest such product that a search found, whatever its barrier.", "molecules": ["HF, hydrogen fluoride", "H₂O, water"], "series": [{"series": "A molecule breaks one of a surface atom's bonds (the etchant: HF; the surface: α-quartz SiO₂(10-10) with 7.6 vicinal silanols per nm²; the site: 1; the bond: to *O (a back bond); the atom's end groups: F₃; the atom's bonds to the solid: 1; the earlier steps: 2 × HF)", "what_changes": "the proton's relay", "here": "H₂O"}, {"series": "A molecule breaks one of a surface atom's bonds (the etchant: HF; the proton's relay: H₂O; the atom's end groups: F₃; the atom's bonds to the solid: 1; the earlier steps: 2 × HF; the kind of bond: one to the solid)", "what_changes": "the surface and its site", "here": "α-quartz SiO₂(10-10) with 7.6 vicinal silanols per nm²; site 1; (*O)SiF₃; bond to *O (a back bond)"}, {"series": "A molecule breaks one of a surface atom's bonds (the etchant: HF; the proton's relay: H₂O; the surface: α-quartz SiO₂(10-10) with 7.6 vicinal silanols per nm²; the site: 1; the atom's end groups at first: F; the kind of bond: one to the solid; the earlier steps' gas: HF)", "what_changes": "the number of earlier steps on that atom", "here": "2, (*O)SiF₃, bond to *O (a back bond)"}], "method": {"slab": "The slab was cut from the bulk crystal, with six planes of Si. Its lowest layers are held at the bulk's places, and their cut bonds are capped with OH. Its top was annealed with the learned potential PET-MAD-S 1.6, and r²SCAN+rVV10 then chose among several forms. For this record DFT relaxed all but the 50 held atoms of the slab's 123 (Si₃₀H₂₁O₆₉F₃), in a periodic cell of 11.12 by 11.80 Å at 85° (1.31 nm²) that is 27.5 Å high. The cell's sides and the held atoms' places were set beforehand, with our DFT code, another plane-wave PAW code.", "dft": "Plane-wave PAW DFT in VASP 6.6.1, with a cutoff of 500 eV, the Γ point alone, Gaussian smearing of 0.01 eV and a dipole correction. Each gas is one molecule in a box, at the same cutoff. The PAW datasets are VASP's F_GW_new, H_GW, O_GW_new and Si, whose projectors are applied in real space on slabs. Structures were converged on r²SCAN+rVV10's own forces, to 0.03 eV/Å unless a doubt says otherwise, by our optimiser, in which a learned potential only chooses the next point. A few later relaxations took BFGS steps instead. Each energy is then a single point from a fresh start, with its total moment held at a whole number. Where a closed shell on a slab had orbitals that polarise easily, or a narrow gap, a start with opposed moments was tried too, and a triplet if that won, if the gap was narrow or, in r²SCAN+rVV10, if one atom had filled and empty levels close together. A molecule with a small gap was tried at other total moments. Other methods began from r²SCAN+rVV10's moments, and on a slab kept an open shell's total. The lowest state is given, and that search can miss a lower one. The values in HSE06-D3(BJ), rev-vdW-DF2 and RPBE are such single points on r²SCAN+rVV10's structures, and not those methods' own minima or saddles. RPBE has no dispersion term, so can put a state that dispersion binds, as it does a large adsorbed molecule, far too high. Short launches in RPBE start each run, seed its spins, and print the charges of r²SCAN+rVV10's orbitals, which they then hold still. Their energies and forces, of which VASP can warn, aren't used. HSE06's exact exchange is on VASP's coarser grid (PRECFOCK = Fast), which by an estimate puts about 1% of such cases off by 0.02 to 0.05 eV, or over 10% of a small value.", "search": "Paths were searched with the potential PET-MAD (PET-MAD-S 1.6, learned from r²SCAN without spin), with D3(BJ) added. From 1 choice of reacting atoms it relaxed 153 poses with the bonds half made, tried to climb from 6 of them to saddles, and drove the bonds from 42 other starts, and found 3 paths, repeats included. 4 of the lowest paths were then tried in DFT. Each saddle has a negative curvature in DFT, and was followed down on both sides. A lower path, or another reaction altogether, may exist. Any barrier between the gas and the path's start wasn't searched for in DFT. Beside those counts, a second search from 25 new starts, with another learned potential, offered DFT one further path. The lowest product was also sought by a second search, from new starts. Adsorbed forms were then sought again, by 234 relaxations on PET-MAD, this time also keeping those in which a proton passes to a base. DFT relaxed 1 of the new forms, which gave the adsorbed complex. ", "zero_point_terms": "They are harmonic, from the vibrations of 15 atoms at and around the reacting bonds, with all the others held. DFT's are from central differences of 0.03 Å, which soften the turning of an X–H, so that a free H₂'s or HF's reads up to about 200i cm⁻¹. "}, "known_errors": ["Where 17 saddles from the same search were set against experiments, mostly for small molecules on silicon and metals, r²SCAN+rVV10's energy from the gas was off by 0.38 eV on average (70% of their mean size), and too low in 16. Against seven measured activation energies of eliminations from silanes, halodisilanes and germanes in the gas, r²SCAN+rVV10 with zero-point terms was off by 0.18 eV on average (8%), and missed our mark on the changes between like reactions (0.28 eV off, or about 100% of their mean size). On those molecules ωB97M-V (7%) and CCSD(T) (5%) met our marks. The highest step of one atom's removal didn't predict the measured activation energies of eight whole etches of Si and SiO₂, and missed our mark. Three of those, all by halogens or their atoms, had a stage for which no path to a stable product was found, and the other five were off by 0.8 eV on average (about 80%). These checks, and any counts of repeated searches, are from calculations in our DFT code, another code. The quickest 26 of 28 steps that were searched afresh in both codes had the same sort of outcome, though in one a search found only a part of the path. Their r²SCAN+rVV10 barriers and other energies differed by a mean 0.018 eV (under 2%), and by at most 0.05 eV but for two reaction energies (0.13 and 0.28 eV), whose searches probably found different products. The other 2 weren't compared.", "In a random 44 steps with a whole barrier, a harder search from another seed moved that by a mean 0.04 eV (3%), and lowered no highest saddle by over 0.05 eV, but in two it found only a barrier 0.3 or 0.5 eV (5 or 48%) higher. Of eight with a partial or stray path, it lowered one by 1.05 eV (75% of those barriers' mean). Of 11 with no barrier, it gave a saddle in one. ", "Energies are electronic ones, extrapolated to no smearing, with no zero-point, thermal or entropy terms and no spin–orbit coupling. They hold for this slab and coverage, and the slab's size wasn't varied for this case.", "A lower adsorbed form may still lie nearby. ", "A surface that earlier steps prepared may not be in its lowest form. "], "reacting_bonds": {"mechanism_searched": "The reacting Si atom gains F, and the O atom from which it parts gains H. The proton goes by way of H₂O, which takes it and gives up one of its own.", "site_and_mechanism": "by a relay", "bonds_to_form": ["Si71–F124", "O126–H125", "O77–H127"], "bonds_to_break": ["F124–H125", "O126–H127", "Si71–O77"]}, "outcome": "4 saddles were found on the path. The step's largest rise is from the adsorbed complex to the products apart. On the way other bonds change, and later change back (in intermediate 2, O103–H116 and O112–H127 formed, and O112–H116 parted; in intermediate 4, O65–Si71 formed). A proton is held on the way by the surface's own O, so the surface helps this path as a base or a relay would. The relay gives its proton to a neighbouring silanol, which delivers it without the relay. The water's move of 4 Å to another site, before the last saddle, wasn't followed. ", "values": [{"quantity": "barrier", "definition": "The energy of saddle 3 less that of the adsorbed complex. It's the path's largest rise from a minimum to a later saddle. The path itself starts 0.36 eV above the latter, and no barrier between those two was calculated.", "eV": {"r²SCAN+rVV10": 0.8, "HSE06-D3(BJ)": 0.97, "rev-vdW-DF2": 0.88, "RPBE": 1.27}, "agreement": "The slab's 3 methods with dispersion span 0.17 eV, or 21% of r²SCAN+rVV10's value.", "zero_point_term_to_add_eV": {"r²SCAN+rVV10": -0.01}}, {"quantity": "saddle's energy from the gas", "definition": "The energy of saddle 3 less that of the reactants apart. It's negative where the saddle lies below the gas's level. Each method takes its own largest such value, among the sound states that it calculated, so in rev-vdW-DF2 it's from the reactants apart to saddle 4.", "eV": {"r²SCAN+rVV10": -0.58, "HSE06-D3(BJ)": -0.3, "rev-vdW-DF2": -0.38, "RPBE": 0.72}, "agreement": "The slab's 3 methods with dispersion agree on the sign, and span 0.28 eV, or 48% of r²SCAN+rVV10's value. RPBE, without dispersion, has the opposite sign to r²SCAN+rVV10.", "zero_point_term_to_add_eV": {"r²SCAN+rVV10": 0.15}}, {"quantity": "reverse barrier", "definition": "The energy of saddle 3 less that of the path's end. It's the largest such rise on the way back from the path's end. Each method takes its own largest such value, among the sound states that it calculated, so in rev-vdW-DF2 it's from the path's end to saddle 4.", "eV": {"r²SCAN+rVV10": 0.65, "HSE06-D3(BJ)": 0.81, "rev-vdW-DF2": 0.8, "RPBE": 1.59}, "agreement": "The slab's 3 methods with dispersion span 0.16 eV, or 25% of r²SCAN+rVV10's value.", "zero_point_term_to_add_eV": {"r²SCAN+rVV10": -0.06}}, {"quantity": "largest rise"}, {"quantity": "adsorption energy", "definition": "The energy of the adsorbed complex less that of the reactants apart. It's negative where the gas binds, before it reacts. Only places near the reacting sites were searched.", "eV": {"r²SCAN+rVV10": -1.38, "HSE06-D3(BJ)": -1.26, "rev-vdW-DF2": -1.26, "RPBE": -0.55}, "agreement": "The slab's 3 methods with dispersion agree on the sign, and span 0.12 eV, or 9% of r²SCAN+rVV10's value. RPBE, without dispersion, has the same sign as r²SCAN+rVV10.", "zero_point_term_to_add_eV": {"r²SCAN+rVV10": 0.16}}, {"quantity": "reaction energy", "definition": "The energy of the products apart less that of the reactants apart. It's negative where the step releases energy. The surface after was relaxed from this path's last intermediate, and may not be in its lowest form.", "eV": {"r²SCAN+rVV10": 0.0, "HSE06-D3(BJ)": 0.03, "rev-vdW-DF2": -0.07, "RPBE": -0.57}, "agreement": "The slab's 3 methods with dispersion lie on both sides of zero, and span 0.10 eV.", "zero_point_term_to_add_eV": {"r²SCAN+rVV10": 0.07}}, {"quantity": "reaction energy to the lowest product found", "definition": "The same equation's energy, to the lowest product of a separate search over sites and conformers, which a learned potential proposed and DFT relaxed. No path to that product is given. This case's series take this value. Its route or site: by a relay. In it O77 is bonded to H127 and Si67; H127 is bonded to O77.", "eV": {"r²SCAN+rVV10": -0.24, "HSE06-D3(BJ)": -0.24, "rev-vdW-DF2": -0.32, "RPBE": -0.85}, "agreement": "The slab's 3 methods with dispersion agree on the sign, and span 0.08 eV, or 33% of r²SCAN+rVV10's value. RPBE, without dispersion, has the same sign as r²SCAN+rVV10."}, {"quantity": "reaction energy before anything leaves", "definition": "The energy of the path's end less that of the reactants apart.", "eV": {"r²SCAN+rVV10": -1.24, "HSE06-D3(BJ)": -1.11, "rev-vdW-DF2": -1.18, "RPBE": -0.87}, "agreement": "The slab's 3 methods with dispersion agree on the sign, and span 0.13 eV, or 10% of r²SCAN+rVV10's value. RPBE, without dispersion, has the same sign as r²SCAN+rVV10.", "zero_point_term_to_add_eV": {"r²SCAN+rVV10": 0.21}}, {"quantity": "desorption energy of what leaves"}], "rate_constants": {"about": "log₁₀ of rates in s⁻¹ over one saddle at one site, by harmonic transition-state theory. Each takes its method's energies, and r²SCAN+rVV10's quantum vibrations of the atoms that the zero-point terms cover, with those under 50 cm⁻¹ raised to that. The spread is that of the methods with dispersion. It isn't the whole error, since tunnelling, other paths, anharmonic motion and the other atoms' entropy are left out. None is given where a barrier is too low for the theory, or from a molecule that the method binds by under 3kT. They haven't been checked against measurements, and aren't rates of growth or etching.", "tables": [{"of": "From the adsorbed complex over saddle 3. The molecule can desorb instead, so this doesn't rank gases by how readily they react. The products lie above this saddle, so the whole step can be far slower.", "rates": [{"celsius": 25, "log10_per_second": {"r²SCAN+rVV10": -1.7, "HSE06-D3(BJ)": -4.5, "rev-vdW-DF2": -3.0, "RPBE": -9.7}, "spread_in_decades": 2.8}, {"celsius": 250, "log10_per_second": {"r²SCAN+rVV10": 3.9, "HSE06-D3(BJ)": 2.3, "rev-vdW-DF2": 3.2, "RPBE": -0.7}, "spread_in_decades": 1.6}, {"celsius": 600, "log10_per_second": {"r²SCAN+rVV10": 6.9, "HSE06-D3(BJ)": 5.9, "rev-vdW-DF2": 6.4, "RPBE": 4.1}, "spread_in_decades": 1.0}]}, {"of": "Backwards from the path's end over saddle 3. The molecule can desorb instead, so this doesn't rank gases by how readily they react.", "rates": [{"celsius": 25, "log10_per_second": {"r²SCAN+rVV10": 1.0, "HSE06-D3(BJ)": -1.7, "rev-vdW-DF2": -1.3, "RPBE": -14.8}, "spread_in_decades": 2.7}, {"celsius": 250, "log10_per_second": {"r²SCAN+rVV10": 5.0, "HSE06-D3(BJ)": 3.4, "rev-vdW-DF2": 3.6, "RPBE": -4.1}, "spread_in_decades": 1.6}, {"celsius": 600, "log10_per_second": {"r²SCAN+rVV10": 7.0, "HSE06-D3(BJ)": 6.1, "rev-vdW-DF2": 6.2, "RPBE": null}, "spread_in_decades": 0.9}]}]}, "notes": ["Where two minima follow each other on the path, the saddle between them wasn't located. They can differ in conformation or in bonding.", "No saddle was located between intermediate 1 and intermediate 2. But a chain of 38 DFT points joins them, in steps of at most 0.45 Å for an atom and 0.15 Å for a bond, and in r²SCAN+rVV10 its top lies at -0.90 eV, against -0.58 eV for saddle 3."], "states": {"about": "All of these are r²SCAN+rVV10's, unless a key names another method. An atom's number is its place in the cell, and a bonded neighbour is any atom within about 1.3 times the sum of the covalent radii, which at a saddle can be a mere contact. Energies count from the surface before the step, with any arriving gas far away. An imaginary wavenumber is from DFT's curvature along a direction that the optimiser's model gave, so its size is roughly a lower limit. Stiff vibrations are the harmonic ones above 1300 cm⁻¹, of the atoms around the reacting bonds alone. A slab's gap and edges are those of the whole thin slab at its k-points, surface states and underside included, so they aren't the material's own. Where a molecule has no bound empty level, its LUMO is a state of its box. The dipole is the whole cell's, and is positive where its positive end is on top. Bader's charges are from VASP's smooth valence density, in basins that critic2 found, and in tests lay up to 0.23 e from those of our DFT code (about 6% of Si's, and 10% of H's). ", "in_order": [{"state": "the surface before the step", "is": "a minimum", "lengths_Å": {"Si71–O77": 1.6}, "stiff_vibrations_per_cm": [3415, 3807], "bonded_neighbours_Å": {"Si71": "F119 1.57, F120 1.57, F122 1.57, O77 1.60", "O77": "Si71 1.60, Si67 1.64"}, "bader_charges_e": {"Si71": 3.28, "O77": -1.62}, "gap_eV": {"r²SCAN+rVV10": 6.17, "HSE06-D3(BJ)": 7.28}, "band_edges_from_the_vacuum_eV": {"r²SCAN+rVV10": {"highest_filled": -8.33, "lowest_empty": -2.16}, "HSE06-D3(BJ)": {"highest_filled": -9.28, "lowest_empty": -2.0}}, "dipole_e_Å": -0.33, "angles_deg": {"Si71–O77–Si67": 134}}, {"state": "the first arriving gas", "is": "a molecule of HF", "lengths_Å": {"F124–H125": 0.92}, "stiff_vibrations_per_cm": [4055], "bonded_neighbours_Å": {"F124": "H125 0.92", "H125": "F124 0.92"}, "bader_charges_e": {"F124": -0.77, "H125": 0.77}, "homo_lumo_gap_eV": {"r²SCAN+rVV10": 9.72, "HSE06-D3(BJ)": 10.73}}, {"state": "the second arriving gas", "is": "a molecule of H₂O", "lengths_Å": {"O126–H127": 0.96}, "stiff_vibrations_per_cm": [1629, 3778, 3882], "bonded_neighbours_Å": {"O126": "H127 0.96, H128 0.96", "H127": "O126 0.96"}, "bader_charges_e": {"O126": -1.25, "H127": 0.62}, "homo_lumo_gap_eV": {"r²SCAN+rVV10": 7.19, "HSE06-D3(BJ)": 7.95}}, {"state": "the adsorbed complex", "is": "a minimum off the path, the lowest that was found with the gas whole, which may lie at another site", "energy_eV": -1.38, "lengths_Å": {"O126–H125": 1.28, "F124–H125": 1.08, "O126–H127": 1.0, "F124–H109": 1.61, "H127–O112": 1.61}, "stiff_vibrations_per_cm": [1446, 1600, 1733, 3069, 3329, 3795, 3799], "bonded_neighbours_Å": {"H109": "O104 0.98", "O112": "H116 0.99, Si73 1.63", "F124": "H125 1.08", "H125": "F124 1.08", "O126": "H128 0.96, H127 1.00", "H127": "O126 1.00"}, "bader_charges_e": {"H109": 0.7, "O112": -1.52, "F124": -0.8, "H125": 0.72, "O126": -1.3, "H127": 0.69, "sum over the atoms from the gas": 0.0}, "gap_eV": {"r²SCAN+rVV10": 6.14, "HSE06-D3(BJ)": 7.24}, "dipole_e_Å": -0.08}, {"state": "the path's start", "is": "a minimum", "energy_eV": -1.02, "lengths_Å": {"Si71–F124": 3.21, "O126–H125": 1.48, "O77–H127": 3.81, "F124–H125": 0.98, "O126–H127": 0.98, "Si71–O77": 1.6}}, {"state": "saddle 1", "is": "a saddle", "energy_eV": -0.89, "lengths_Å": {"Si71–F124": 2.25, "O126–H125": 1.42, "O77–H127": 3.41, "F124–H125": 1.01, "O126–H127": 0.99, "Si71–O77": 1.6}, "angles_deg": {"H125–F124–Si71": 109, "O77–Si71–F124": 87, "F124–H125–O126": 174, "H127–O126–H125": 110, "O126–H127–O77": 95, "Si71–O77–H127": 83}, "stiff_vibrations_per_cm": [1315, 1634, 2490, 3161, 3309, 3774, 3828], "bonded_neighbours_Å": {"Si71": "F119 1.57, F120 1.59, F122 1.61, F124 2.25, O77 1.60", "O77": "Si71 1.60, Si67 1.63", "F124": "H125 1.01, Si71 2.25", "H125": "F124 1.01", "O126": "H128 0.96, H127 0.99", "H127": "O126 0.99"}, "bader_charges_e": {"Si71": 3.28, "O77": -1.62, "F124": -0.82, "H125": 0.76, "O126": -1.29, "H127": 0.67}, "gap_eV": {"r²SCAN+rVV10": 6.12, "HSE06-D3(BJ)": 7.24}, "dipole_e_Å": -0.07}, {"state": "intermediate 1", "is": "a minimum", "energy_eV": -0.97, "lengths_Å": {"Si71–F124": 1.76, "O126–H125": 1.05, "O77–H127": 3.2, "F124–H125": 1.37, "O126–H127": 1.08, "Si71–O77": 1.65}}, {"state": "intermediate 2", "is": "a minimum", "energy_eV": -1.12, "lengths_Å": {"Si71–F124": 1.66, "O126–H125": 0.97, "O77–H127": 3.25, "F124–H125": 3.36, "O126–H127": 1.55, "Si71–O77": 1.65}, "other_bonds_since_the_reactants": "O103–H116 and O112–H127 formed, and O112–H116 parted"}, {"state": "saddle 2", "is": "a saddle", "energy_eV": -0.71, "lengths_Å": {"Si71–F124": 1.66, "O126–H125": 0.97, "O77–H127": 3.57, "F124–H125": 2.67, "O126–H127": 3.07, "Si71–O77": 1.65}, "angles_deg": {"H125–F124–Si71": 80, "O77–Si71–F124": 96, "F124–H125–O126": 109, "H127–O126–H125": 89, "O126–H127–O77": 64, "Si71–O77–H127": 97}, "stiff_vibrations_per_cm": [1618, 1667, 2306, 2628, 3662, 3804, 3833], "bonded_neighbours_Å": {"Si71": "F119 1.62, F120 1.62, F124 1.66, F122 1.74, O77 1.65", "O77": "Si67 1.63, Si71 1.65", "F124": "Si71 1.66", "H125": "O126 0.97", "O126": "H128 0.96, H125 0.97", "H127": "O112 0.96"}, "bader_charges_e": {"Si71": 3.3, "O77": -1.62, "F124": -0.85, "H125": 0.68, "O126": -1.32, "H127": 0.7}, "gap_eV": {"r²SCAN+rVV10": 5.96, "HSE06-D3(BJ)": 7.07}, "dipole_e_Å": 0.02, "other_bonds_since_the_reactants": "O103–H116 and O112–H127 formed, and O112–H116 parted"}, {"state": "intermediate 3", "is": "a minimum", "energy_eV": -0.95, "lengths_Å": {"Si71–F124": 1.68, "O126–H125": 0.96, "O77–H127": 4.58, "F124–H125": 2.27, "O126–H127": 5.88, "Si71–O77": 1.64}, "other_bonds_since_the_reactants": "O103–H116 and O112–H127 formed, and O112–H116 parted"}, {"state": "saddle 3", "is": "a saddle", "energy_eV": -0.58, "lengths_Å": {"Si71–F124": 1.65, "O126–H125": 0.97, "O77–H127": 1.19, "F124–H125": 2.43, "O126–H127": 4.67, "Si71–O77": 1.75}, "angles_deg": {"H125–F124–Si71": 105, "O77–Si71–F124": 89, "F124–H125–O126": 97, "H127–O126–H125": 69, "O126–H127–O77": 52, "Si71–O77–H127": 110}, "imaginary_wavenumber_per_cm": 389, "stiff_vibrations_per_cm": [1351, 1662, 1719, 2792, 3449, 3534, 3775], "bonded_neighbours_Å": {"Si71": "F120 1.60, F119 1.62, F124 1.65, F122 1.67, O77 1.75", "O77": "H127 1.19, Si67 1.70, Si71 1.75", "F124": "Si71 1.65", "H125": "O126 0.97", "O126": "H125 0.97, H128 0.98", "H127": "O77 1.19, O112 1.25"}, "bader_charges_e": {"Si71": 3.3, "O77": -1.55, "F124": -0.86, "H125": 0.64, "O126": -1.28, "H127": 0.66}, "gap_eV": {"r²SCAN+rVV10": 6.1, "HSE06-D3(BJ)": 7.21}, "dipole_e_Å": -0.42, "other_bonds_since_the_reactants": "O112–H127 formed"}, {"state": "intermediate 4", "is": "a minimum", "energy_eV": -0.76, "lengths_Å": {"Si71–F124": 1.63, "O126–H125": 0.96, "O77–H127": 0.99, "F124–H125": 2.6, "O126–H127": 4.62, "Si71–O77": 1.95}, "other_bonds_since_the_reactants": "O65–Si71 formed"}, {"state": "intermediate 5", "is": "a minimum", "energy_eV": -0.77, "lengths_Å": {"Si71–F124": 1.65, "O126–H125": 0.98, "O77–H127": 0.98, "F124–H125": 5.06, "O126–H127": 4.86, "Si71–O77": 2.07}, "other_bonds_since_the_reactants": "O65–Si71 formed"}, {"state": "saddle 4", "is": "a saddle", "energy_eV": -0.59, "lengths_Å": {"Si71–F124": 1.59, "O126–H125": 0.98, "O77–H127": 0.97, "F124–H125": 4.98, "O126–H127": 4.93, "Si71–O77": 2.9}, "angles_deg": {"H125–F124–Si71": 129, "O77–Si71–F124": 73, "F124–H125–O126": 110, "H127–O126–H125": 88, "O126–H127–O77": 99, "Si71–O77–H127": 92}, "stiff_vibrations_per_cm": [1636, 3519, 3533, 3724, 3804, 3812], "bonded_neighbours_Å": {"Si71": "F119 1.58, F120 1.59, F124 1.59, F122 1.60, O65 2.16", "O77": "H127 0.97, Si67 1.63", "F124": "Si71 1.59", "H125": "O126 0.98", "O126": "H128 0.96, H125 0.98", "H127": "O77 0.97"}, "bader_charges_e": {"Si71": 3.29, "O77": -1.46, "F124": -0.84, "H125": 0.69, "O126": -1.32, "H127": 0.66}, "gap_eV": {"r²SCAN+rVV10": 6.05, "HSE06-D3(BJ)": 7.17}, "dipole_e_Å": -0.38, "other_bonds_since_the_reactants": "O65–Si71 formed"}, {"state": "intermediate 6", "is": "a point with small forces, and perhaps no true minimum", "energy_eV": -0.85, "lengths_Å": {"Si71–F124": 1.56, "O126–H125": 0.98, "O77–H127": 0.96, "F124–H125": 4.87, "O126–H127": 4.93, "Si71–O77": 3.69}, "stiff_vibrations_per_cm": [1635, 3500, 3527, 3776, 3796, 3800], "bonded_neighbours_Å": {"Si71": "F120 1.56, F124 1.56, F119 1.56, F122 1.56", "O77": "H127 0.96, Si67 1.63", "F124": "Si71 1.56", "H125": "O126 0.98", "O126": "H128 0.96, H125 0.98", "H127": "O77 0.96"}, "bader_charges_e": {"Si71": 3.29, "O77": -1.47, "F124": -0.83, "H125": 0.68, "O126": -1.31, "H127": 0.67}, "gap_eV": {"r²SCAN+rVV10": 6.15, "HSE06-D3(BJ)": 7.24}, "dipole_e_Å": -0.01}, {"state": "the path's end", "is": "a minimum", "energy_eV": -1.24, "lengths_Å": {"Si71–F124": 1.57, "O126–H125": 0.96, "O77–H127": 0.97, "F124–H125": 2.95, "O126–H127": 2.9, "Si71–O77": 4.13}, "stiff_vibrations_per_cm": [1615, 3393, 3457, 3641, 3687, 3839], "bonded_neighbours_Å": {"Si71": "F119 1.56, F122 1.56, F120 1.57, F124 1.57", "O77": "H127 0.97, Si67 1.63", "F124": "Si71 1.57", "H125": "O126 0.96", "O126": "H125 0.96, H128 0.98", "H127": "O77 0.97"}, "bader_charges_e": {"Si71": 3.29, "O77": -1.51, "F124": -0.83, "H125": 0.66, "O126": -1.29, "H127": 0.71}, "gap_eV": {"r²SCAN+rVV10": 6.3, "HSE06-D3(BJ)": 7.4}, "dipole_e_Å": -0.07}, {"state": "the surface after the step", "is": "a minimum", "lengths_Å": {"O77–H127": 0.96}, "stiff_vibrations_per_cm": [3409, 3749, 3817], "bonded_neighbours_Å": {"O77": "H127 0.96, Si67 1.62", "H127": "O77 0.96"}, "bader_charges_e": {"O77": -1.49, "H127": 0.69}, "gap_eV": {"r²SCAN+rVV10": 6.22, "HSE06-D3(BJ)": 7.31}, "band_edges_from_the_vacuum_eV": {"r²SCAN+rVV10": {"highest_filled": -8.29, "lowest_empty": -2.07}, "HSE06-D3(BJ)": {"highest_filled": -9.22, "lowest_empty": -1.91}}, "dipole_e_Å": -0.27}, {"state": "the first leaving gas", "is": "a molecule of H₂O", "lengths_Å": {"O126–H125": 0.96}, "stiff_vibrations_per_cm": [1636, 3785, 3888], "bonded_neighbours_Å": {"H125": "O126 0.96", "O126": "H128 0.96, H125 0.96"}, "bader_charges_e": {"H125": 0.62, "O126": -1.25}, "homo_lumo_gap_eV": {"r²SCAN+rVV10": 7.19, "HSE06-D3(BJ)": 7.95}}, {"state": "the second leaving gas", "is": "a molecule of SiF₄", "lengths_Å": {"Si71–F124": 1.56}, "bonded_neighbours_Å": {"Si71": "F122 1.56, F120 1.56, F119 1.56, F124 1.56", "F124": "Si71 1.56"}, "bader_charges_e": {"Si71": 3.3, "F124": -0.82}, "homo_lumo_gap_eV": {"r²SCAN+rVV10": 10.5, "HSE06-D3(BJ)": 11.51}}]}, "structures": {"about": "Positions in Å of the reacting groups and the atoms that hold them, with the vacuum along +z. The minima and saddles are r²SCAN+rVV10's. The slab is periodic in its plane, so two bonded atoms may be printed a cell apart.", "the path's start": "O65 2.59 9.14 13.44; Si67 5.33 7.17 13.55; Si71 4.72 9.41 15.51; O77 5.22 8.67 14.19; O112 8.42 8.43 15.00; F119 3.51 8.71 16.22; F120 5.91 9.50 16.55; F122 4.33 10.90 15.21; F124 5.34 6.69 17.11; H125 6.31 6.56 17.04; O126 7.73 6.41 16.66; H127 8.08 7.23 16.26; H128 8.39 6.07 17.27", "saddle 1": "O65 2.54 9.09 13.36; Si67 5.23 7.16 13.59; Si71 4.71 9.47 15.63; O77 5.07 8.59 14.34; O112 8.35 8.46 15.01; F119 3.29 9.38 16.27; F120 5.94 9.71 16.61; F122 4.66 10.97 15.04; F124 4.81 7.55 16.80; H125 5.77 7.24 16.84; O126 7.13 6.84 16.76; H127 7.66 7.52 16.28; H128 7.56 6.68 17.61", "saddle 2": "O65 2.67 9.18 12.86; Si67 5.25 7.20 13.61; Si71 4.46 9.52 15.47; O77 5.15 8.71 14.22; O112 8.33 8.55 14.92; F119 3.21 10.54 15.36; F120 5.28 9.40 16.87; F122 5.42 10.94 15.14; F124 3.42 8.31 15.92; H125 5.57 7.63 17.35; O126 5.88 6.76 17.06; H127 8.31 8.15 15.79; H128 5.77 6.17 17.81", "saddle 3": "O65 2.70 9.20 12.89; Si67 5.26 6.98 13.60; Si71 4.40 9.27 15.64; O77 5.35 8.47 14.41; O112 7.74 8.49 14.79; F119 3.32 10.46 15.45; F120 4.72 8.75 17.12; F122 5.61 10.41 15.69; F124 3.22 8.14 15.42; H125 3.55 6.53 17.21; O126 3.41 5.73 16.69; H127 6.51 8.58 14.66; H128 2.54 5.86 16.26", "saddle 4": "O65 2.64 9.42 13.76; Si67 5.56 7.22 13.30; Si71 3.45 9.57 15.76; O77 5.40 8.78 13.76; O112 8.12 8.25 15.00; F119 2.05 10.10 16.25; F120 4.36 9.54 17.07; F122 4.23 10.78 15.05; F124 3.33 7.99 15.60; H125 6.89 4.54 16.06; O126 7.72 4.96 16.36; H127 6.13 9.14 14.29; H128 7.57 5.91 16.35", "the path's end": "O65 2.60 9.18 13.40; Si67 5.38 7.24 13.54; Si71 3.65 11.30 16.89; O77 5.28 8.79 14.03; O112 8.55 8.49 15.02; F119 4.15 12.65 17.48; F120 4.44 10.94 15.58; F122 2.12 11.32 16.62; F124 3.94 10.17 17.93; H125 3.28 7.36 17.30; O126 3.26 7.40 16.34; H127 4.39 9.09 14.27; H128 2.46 6.91 16.05"}, "run_times": ["search for the lowest product with the learned potential PET-MAD and D3(BJ), 4 runs (121 to 128 atoms): 435 to 834 s each on 16 vCPUs (AMD EPYC, Intel Xeon).", "relaxations with the learned potential PET-MAD and D3(BJ) (123 atoms): 735 s on 8 vCPUs (AMD EPYC).", "search for the step's paths with the learned potential PET-MAD and D3(BJ) (128 atoms): 13,943 s on 16 vCPUs (AMD EPYC).", "starts for a second search with the learned potential PET-MAD and D3(BJ) (128 atoms): 430 s on 8 vCPUs (AMD EPYC).", "searches for saddles and their ends with a learned potential, and not DFT (128 atoms): 162 s on one shared H100.", "single points on a second search's paths with the learned potential PET-MAD and D3(BJ) (128 atoms): 181 s on 4 vCPUs (AMD EPYC).", "first guesses at the step's saddles with the learned potential PET-MAD and D3(BJ) (125 atoms): 617 s on 16 vCPUs (AMD EPYC).", "relaxations with a learned potential, and not DFT (120 atoms): 29 s on one shared H100.", "checks of the proposed structures with the learned potential PET-MAD and D3(BJ) (125 atoms): 45 s on 8 vCPUs (AMD EPYC).", "search for adsorbed complexes with the learned potential PET-MAD and D3(BJ), 4 runs (128 atoms): 707 to 1,156 s each on 16 vCPUs (AMD EPYC).", "single points of a molecule or a capped cluster in HSE06-D3(BJ), ωB97M-V, r²SCAN+rVV10, in a triple-zeta basis, in PySCF, 4 runs (2 to 5 atoms): 10 to 41 s each on 8 vCPUs (AMD EPYC, Intel Xeon)."]}